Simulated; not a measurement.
{"formula": "La2Ni4IrGe3", "space_group": "P-4m2", "property": "plasma frequency and Fermi velocity", "method": {"name": "r²SCAN", "program": "The DFT code and BoltzTraP2 26.3.1", "known_error": "In our tests on 28 metals, its plasma frequencies missed the measured ones by 13% in the median and were mostly too high, most of all in the magnets Fe and FeSn, at 1.7 and 2.6 times the measured."}, "notes": ["BoltzTraP2 interpolated the bands from 765 irreducible k-points. The sums over the Fermi surface are at 300 K, without spin–orbit coupling. The plasma frequency is Drude's, unscreened. All electrons are taken to have one mean free path λ, which isn't calculated. Correlations that make electrons heavier are left out.", "These are the figures of the magnetic order that is given, and can change much with that order."], "caution": "The crystal's structure or ground state is in some doubt; see the notes after the results.", "structure": {"cell": {"a": 4.154, "c": 9.881}, "sites": [["La", "2g", 0, 0.5, 0.2511], ["Ni", "1a", 0, 0, 0], ["Ni", "1b", 0.5, 0.5, 0], ["Ni", "2g", 0, 0.5, 0.6321], ["Ir", "1c", 0.5, 0.5, 0.5], ["Ge", "1d", 0, 0, 0.5], ["Ge", "2g", 0, 0.5, 0.8789]], "relaxed_in": "r²SCAN", "starting_structure": "a calculated one from the Alexandria database"}, "values": {"plasma_frequency_eV": 3.67, "rms_fermi_velocity_1e5_m_per_s": 3.26, "resistivity_times_mean_free_path_1e-16_ohm_m2": 13.1, "lowest_plasma_frequency_eV": 1.96, "highest_plasma_frequency_eV": 4.27, "resistivity_times_mean_free_path_along_best_axis_1e-16_ohm_m2": 9.78, "resistivity_times_mean_free_path_along_worst_axis_1e-16_ohm_m2": 39.5, "spin_polarisation_of_current_percent": 24}, "ground_state": {"method": "r²SCAN", "program": "dft", "energy_above_hull_meV_per_atom": 78, "magnetic_order": "ferromagnetic", "kind_of_order_is_decided_in_this_method": false}, "notes_on_the_results": {"notes": ["The plasma frequency is 4.27 eV in the ab plane and 1.96 along c, with a root mean square of 3.67.", "The resistivity times λ is 9.78 × 10⁻¹⁶ Ω m² in the ab plane and 39.5 along c, with a harmonic mean of 13.1.", "The mean plasma frequency is 2.88 eV for the majority spin and 2.27 eV for the minority spin, which add in squares. In these sums the two spins have 0.35 and 0.48 states per eV and atom, with root-mean-square velocities of 3.94 and 2.65 × 10⁵ m/s. With one relaxation time, the current's spin polarisation is 24%, in favour of the majority spin.", "The remaining notes are on the crystal's structure and ground state.", "The magnetic order is undecided, since the lowest states are too close to rank with confidence. DFT often gives a metal weak moments that the real one lacks, so this one's may not be real."]}, "run_times": {"this_property": ["r²SCAN single point with band energies, 8 runs (10 atoms, 576 k-points, spin-polarised): from 22 s (bands at 56 k-points) to 92 s (bands at 320 k-points) on 16 vCPUs, summing to 7.4 min.", "BoltzTraP2, band interpolation and Boltzmann transport, 4 runs (10 atoms, 16 bands): from 7 s (56 irreducible k-points) to 12 s (765 irreducible k-points) on 4 vCPUs (AMD EPYC), summing to 37 s.", "Together these used 2.0 vCPU-hours."]}}